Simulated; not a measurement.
{"formula": "SrMgCr2O8", "space_group": "P-3m1", "property": "refractive index and optical absorption", "method": {"name": "r²SCAN by independent particles, moved to HSE06's gap, without excitons, local fields, phonons or spin–orbit coupling", "program": "dft", "known_error": "In our tests on 54 crystals with direct gaps over 1.2 eV, it missed the refractive index measured below the gap by 3% on average, while Abbe numbers were about a quarter too high, and absorption near the edge was often only half the measured."}, "notes": ["The chromate ion also absorbs light below this gap, by an excitation within the ion, so the gap is no edge of absorption. The onsets and the Abbe number are then too high, and the index too low.", "The onsets share the error of HSE06's gap. We have no test on chromates, and in our tests on 35 oxides of other early transition metals with wide gaps, HSE06 lay 1.0 eV above the measured edge of absorption on average.", "The remaining notes are on the crystal's structure and ground state.", "In a chromate or an alkali metal's vanadate, the gap in r²SCAN can be too wide, as four were by 15 to 23% in our tests."], "structure": {"cell": {"a": 5.418, "c": 6.842}, "sites": [["Sr", "1a", 0, 0, 0], ["Mg", "1b", 0, 0, 0.5], ["Cr", "2d", "1/3", "2/3", 0.2312], ["O", "2d", "1/3", "2/3", 0.9947], ["O", "6i", 0.1671, 0.8329, 0.3063]], "relaxed_in": "r²SCAN", "starting_structure": "a calculated one from the Alexandria database"}, "values": {"refractive_index_at_long_wavelengths": 1.98, "electronic_permittivity": 3.93, "refractive_index_at_589_nm": 2.06, "refractive_index_at_589_nm_by_polarisation": {"across c": 2.07, "along c": 2.04}, "birefringence_at_long_wavelengths": 0.017, "birefringence_at_589_nm": 0.029, "abbe_number": 17, "onset_of_direct_absorption_at_1_per_μm_eV": 4.16, "onset_above_band_gap_eV": 0.22, "onset_of_direct_absorption_at_10_per_μm_eV": 4.2, "direct_absorption_at_589_nm_per_μm": 0, "efficiency_of_an_ideal_solar_cell_0.5_μm_thick_by_direct_absorption_percent": 0.0}, "ground_state": {"method": "r²SCAN", "program": "dft", "energy_above_hull_meV_per_atom": 22, "magnetic_order": "none"}, "notes_on_the_results": {"notes": ["Every transition is moved up by 1.13 eV, which makes the least direct gap 4.02 eV, as in HSE06. The band gap in HSE06 is 3.93 eV, and without phonons nothing is absorbed between the two.", "The transition across r²SCAN's least direct gap, at Γ, is forbidden or nearly so: its Kane energy 2|p|²/m is under 0.01 eV. The first transition at that point whose mean Kane energy is 1 eV or more lies 0.17 eV higher.", "Some polarisation reaches 1 per μm at 4.15 eV, and at 4.36 eV all of them do, a spread of 0.21 eV. By axis, it is first reached at 4.15 eV across c and 4.36 eV along c.", "Up to 11 eV, the mean ε₂, smoothed, has 6 peaks, of which the lowest in energy and the most prominent are 6.4 at 4.7 eV, 4.9 at 6.8 eV, 5.5 at 8.0 eV and 4.3 at 8.9 eV."]}, "run_times": {"this_property": ["HSE06 single point with band energies (12 atoms, 72 k-points, bands at 1 k-point): 28 s on 16 vCPUs (AMD EPYC).", "r²SCAN single point with independent-particle optics, 2 runs (12 atoms, 100 k-points): 9 s (1 k-point for the optics, 35 empty bands) and 3.6 min (53 empty bands) on 4 vCPUs (AMD EPYC).", "Together these used 23 vCPU-minutes."]}}